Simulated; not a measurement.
{"defect": "Al in place of In", "passivant": "H", "place": "6.7 Å into the amorphous In₂O₃ from interface 1, amorphous In₂O₃ under amorphous HfO₂", "stack": "amorphous HfO₂ on amorphous In₂O₃", "series": ["H beside Al on the In site of amorphous In₂O₃ in a stack of amorphous HfO₂ on amorphous In₂O₃, by its depth at interface 1, amorphous In₂O₃ under amorphous HfO₂"], "model": "The clean cell has 250 atoms and is 11.0 × 11.0 Å in the plane. It repeats 14 Å of amorphous In₂O₃ and 12 Å of amorphous HfO₂, with no vacuum. The periodic stack has 14 Å of amorphous In₂O₃ and 12 Å of amorphous HfO₂, with two abrupt interfaces and no hydrogen. Both glasses were melted and quenched together, with walls to keep their cations from mixing, on the learned potential NEP89, and then annealed on the learned potential PET-MAD, while a restraint kept the layers from polarising along the normal. This one was chosen from 8 that r²SCAN relaxed, by their energies, gaps, built-in fields and odd coordinations. r²SCAN aged it by keeping whichever of 420 local disturbances lowered it without ordering the glass further, and relaxed its atoms and its period at a fixed area. It is one model of many possible local structures.", "method": "Plane-wave PAW DFT in our DFT code, with waves that fade out about a cutoff of 510 eV and end at 561, the one k-point (¼, ¼, ¼) and 0.01 eV of Gaussian smearing. The meta-GGA r²SCAN and the screened hybrid HSE06 each relaxed all the atoms, at a fixed lattice. The learned potential PET-MAD, which knows no charge, relaxed 46 starts of the bare defect and 115 with the passivant, and proposed their forms. Rough neutral single points, and then the relaxed states' orbitals, suggested which charges could be stable with the Fermi level between about -0.2 and 2.3 eV on HSE06's scale below. No charge past ±4 was tried, nor past ±2 in a cell that differs from the clean one only by an O atom or an added H. r²SCAN relaxed the likeliest forms, and any that were built by rule, with the charge 0 or −1 when bare and +1 or 0 with the passivant. In each charge that the bare defect or the passivated one held, it also relaxed any new form among the lowest two that another learned potential found from those forms and 32 or more distortions. For the bare and the passivated defect that search had two rounds, whose starts and forms are counted together, repeats included. The second had more and other distortions, and handed up to twice as many forms to r²SCAN. HSE06 relaxed the lowest of them, and further starts. Each charge's lowest state was then solved again with a free spin and a search for lower electronic states. A charge counts only if it stays at the defect, and its periodic images are removed by this study's own solution of Komsa and Pasquarello's model for layered dielectrics. The single points are only of the charges that HSE06 holds. So small a cell can't show a shallow level. A layer's band edges are calculated apart, in the same functional on a k-mesh, and lined up by the potential at its inner atoms. They are the bulk material's, and lack a thin layer's confinement, though a monolayer's are those of the lone sheet. A crystal's have r²SCAN's shift from spin–orbit coupling, which nothing else has, and a glass's lie in the tails of its bands. No energy has vibrations or temperature.", "known_errors": "Against 10 measured activation energies of H₂'s reaction with dangling bonds and of the H's loss, with zero-point terms, HSE06 was 0.35 eV off on average (16% of their size). That missed our marks, but beat predicting no change between like cases. The others' mean misses were: HISS 0.36 eV (17%), r²SCAN 0.39 eV (18%). At the Si and Ge of a channel, its barriers counted from H₂ in the gas were on average 0.33 eV too low (21%), and its energies to free an H atom 0.48 eV too high (18%). Some of the measured barriers count from H₂ dissolved in the oxide, which could move that first error by 0.1 eV (6%) either way. Those are all in Si, SiGe, SiC or SiO₂, and no other material's, passivant's or step's energy was checked. r²SCAN's anharmonic X–H stretches were on average 2.6% from 12 measured ones, some of them on free surfaces. That failed our check, as it did no better between like cases than predicting no change. Against 10 measured levels of dangling bonds at Si and SiC under SiO₂, HSE06 was 0.58 eV off on average (28% of the gap). That failed our check, as it did no better between like cases than predicting no change. On Si its +1/0 levels were on average 0.31 eV too low (28%), and its 0/−1 levels 0.13 eV too high (12%). On SiC those of a C adatom over a second-layer C, which may not be the measured centre, were 2.01 eV too high (62%). Against 46 measured levels of main-group defects in bulk crystals, placed in the middle of such stacks' channels, HSE06 gave a value for 43, and was 0.13 eV off on average (7% of the gap). That missed our marks, but beat predicting no change between like cases. Against 24 measured levels of transition metals placed likewise, HSE06 was 0.18 eV off on average (13% of the gap). That passed our check. Against 9 measured levels in insulators, which are less surely assigned, HSE06 gave a value for 7, and was 0.54 eV off on average (8% of the insulator's calculated gap), mostly too low. That missed our marks, but beat predicting no change between like cases. Against 36 measured valence offsets at insulators, HSE06 was 0.73 eV off on average (36% of their size), mostly too low. That missed our marks, but beat predicting no change between like cases. HSE06's isotropic hyperfine couplings were a median of 22% from 9 measured ones. That missed our marks, but beat predicting no change between like cases. A 4×4 k-mesh moved r²SCAN's formation energies of seven defects by up to 0.03 eV (about 1%) in a stack on Si that is 12 Å wide, and a Si vacancy's by 0.18 eV (about 5%) in one of 11 Å. The search for forms had one round unless the method says two, and it can miss a lower one, above all in a glass. After one round, a harder search put some charge over 0.1 eV lower in r²SCAN in 18 of 70 random defects, by 0.55 eV on average (19% of those formation energies) and up to 1.3. After two, a third round did so in 8 of 50 others, by 0.47 eV on average (23% of those formation energies) and up to 1.0. A state with fewer than two unpaired electrons had our DFT code's light search for lower electronic states, and its standard one lowered none of 180 such states. In 139 defects, VASP's r²SCAN levels on the same structures differed by 0.02 eV on average (0.8% of the first layer's HSE06 gap). In 73 cases drawn at random, a wider search from another seed found a passivated form over 0.1 eV lower in r²SCAN for 21, by up to 3.44 eV (74% of its binding energy). In 69 cases, VASP's r²SCAN binding energy on the same structures differed by 0.03 eV on average (0.5%).", "notes": ["The lone interstitial: In HSE06's charge +1 it brings the new bonds In13–O174 and O226–H251.", "Bare: None of the other charges that were tried gave HSE06 a deep level in that range. This cell can't show a shallow level.", "With the passivant: Other charges were tried only in r²SCAN, which gave none that HSE06 took up. This cell can't show a shallow level.", "With the passivant: In charge +1 it lies 5.6 Å into the amorphous In₂O₃ from interface 1, amorphous In₂O₃ under amorphous HfO₂."], "conventions": "Edges, levels and orbitals count from each functional's own valence edge of amorphous In₂O₃, where that layer comes nearest to the bare defect, though a lone interstitial inside that layer counts from the edge at its own place. A built-in field makes that edge vary with depth, which moves any energy that changes the charge. A binding energy is what it takes to remove the passivant, and a reaction energy is negative where passivation gives energy off. An energy at an edge or at mid-gap has the Fermi level there in amorphous In₂O₃, and each defect in its lowest held charge. Atoms keep their numbers in the clean stack, added ones follow those, and z runs across the layers. Each near atom is at its periodic image nearest the defect, so a bond may cross the cell's edge. An IAO charge is an atom's charge in our DFT code's intrinsic atomic orbitals.", "band_edges_eV": {"HSE06": {"amorphous In₂O₃": {"valence": 0.0, "conduction": 2.04}, "amorphous HfO₂": {"valence": -0.19, "conduction": 5.36}}, "HISS": {"amorphous In₂O₃": {"valence": 0.0, "conduction": 2.96}, "amorphous HfO₂": {"valence": -0.22, "conduction": 6.14}}, "TASK": {"amorphous In₂O₃": {"valence": 0.0, "conduction": 2.02}, "amorphous HfO₂": {"valence": -0.19, "conduction": 5.13}}, "r²SCAN": {"amorphous In₂O₃": {"valence": 0.0, "conduction": 1.12}, "amorphous HfO₂": {"valence": -0.18, "conduction": 4.27}}}, "binding_energy_eV": {"against a free H atom": {"at the valence edge": {"HSE06": 5.52, "HISS": 6.1, "r²SCAN": 4.77}, "at mid-gap": {"HSE06": 4.5, "HISS": 4.62, "r²SCAN": 4.2}, "at the conduction edge": {"HSE06": 3.48, "HISS": 3.14, "r²SCAN": 3.64}}, "against interstitial H, as found at one place 4.9 Å into the amorphous In₂O₃": {"at the valence edge, where HSE06 gives that the charge +1": {"HSE06": -0.35, "r²SCAN": -0.33}, "at mid-gap, where HSE06 gives that the charge +1": {"HSE06": -0.35, "r²SCAN": -0.33}, "at the conduction edge, where HSE06 gives that the charge +1": {"HSE06": -0.35, "r²SCAN": -0.33}}}, "reaction_energy_at_mid-gap_eV": {"exchanging atoms with H₂ molecules": {"HSE06": -2.23, "HISS": -2.36, "r²SCAN": -1.87}}, "effect on the gap of amorphous In₂O₃": {"bare, it is neutral across the gap; with the passivant, it has the charge +1 across the gap, as a fixed charge or an ionised donor": ["HSE06", "HISS", "r²SCAN"]}, "lowest_held_charges_as_the_Fermi_level_rises_through_that_gap": {"bare": {"HSE06": ["0"], "HISS": ["0"], "TASK": ["0"], "r²SCAN": ["0"]}, "passivated": {"HSE06": ["+1"], "HISS": ["+1"], "r²SCAN": ["+1"]}}, "charge_transition_levels_eV": {"bare": "No deep level was found.", "passivated": "No deep level was found."}, "agreement_of_the_functionals": {"spread_of_the_binding_energy_at_mid-gap": "0.42 eV, or 9% of HSE06's binding energy", "all_give_the_reaction_with_the_elements_one_sign": true, "all_give_one_effect_on_the_gap": true}, "bare_at_mid-gap_in_HSE06": [{"charge": "0", "net_spin_moment_mu_B": 0, "atoms": [{"atom": "Al251", "bonds_angstrom": {"O66": 1.831, "O86": 1.834, "O85": 1.844, "O69": 1.973, "O70": 2.057}, "iao_charge": 1.24}, {"atom": "In13", "bonds_angstrom": {"O60": 2.057, "O84": 2.066, "O185": 2.071, "O56": 2.095, "O174": 2.209}, "iao_charge": 1.18, "iao_charge_in_the_clean_stack": 1.19}, {"atom": "O90", "bonds_angstrom": {"In38": 2.1, "In1": 2.122, "Hf146": 2.241}, "bond_angles_degrees": [104.4, 106.3, 109.4], "iao_charge": -0.83, "iao_charge_in_the_clean_stack": -0.81}], "new_bonds_angstrom": {"In13–O174": 2.21, "O66–Al251": 1.83, "O69–Al251": 1.97, "O70–Al251": 2.06, "O85–Al251": 1.84, "O86–Al251": 1.83}, "broken_bonds_angstrom": {"In13–O90": 2.92}, "largest_move_of_a_host_atom_angstrom": {"within 5 Å": 0.31, "beyond": 0.56}, "included_correction_for_periodic_images_eV": 0.0}], "passivated_in_HSE06": [{"charge": "+1", "net_spin_moment_mu_B": 0, "atoms": [{"atom": "Al251", "bonds_angstrom": {"O66": 1.825, "O86": 1.834, "O85": 1.841, "O69": 1.968, "O70": 2.091}, "iao_charge": 1.24}, {"atom": "H252", "bonds_angstrom": {"O57": 1.011}, "iao_charge": 0.35}, {"atom": "In12", "bonds_angstrom": {"O111": 2.049, "O107": 2.112, "O130": 2.137, "O61": 2.202, "O87": 2.24}, "iao_charge": 1.24, "iao_charge_in_the_clean_stack": 1.23}, {"atom": "O220", "bonds_angstrom": {"In3": 2.088, "In21": 2.116, "In46": 2.204}, "bond_angles_degrees": [93.1, 94.9, 123.0], "iao_charge": -0.83, "iao_charge_in_the_clean_stack": -0.84}, {"atom": "In13", "bonds_angstrom": {"O60": 2.054, "O185": 2.071, "O84": 2.071, "O56": 2.095, "O174": 2.211}, "iao_charge": 1.19, "iao_charge_in_the_clean_stack": 1.19}, {"atom": "O90", "bonds_angstrom": {"In38": 2.101, "In1": 2.148, "Hf146": 2.233}, "bond_angles_degrees": [103.0, 105.7, 108.2], "iao_charge": -0.83, "iao_charge_in_the_clean_stack": -0.81}, {"atom": "In46", "bonds_angstrom": {"O97": 2.055, "O120": 2.077, "O226": 2.135, "O220": 2.204, "O225": 2.279}, "iao_charge": 1.23, "iao_charge_in_the_clean_stack": 1.23}, {"atom": "O57", "bonds_angstrom": {"H252": 1.011, "In8": 2.065, "In1": 2.088}, "bond_angles_degrees": [106.4, 107.9, 143.6], "iao_charge": -0.8, "iao_charge_in_the_clean_stack": -0.85}], "new_bonds_angstrom": {"In13–O174": 2.21, "In46–O220": 2.2, "O57–H252": 1.01, "O66–Al251": 1.82, "O69–Al251": 1.97, "O70–Al251": 2.09, "O85–Al251": 1.84, "O86–Al251": 1.83}, "broken_bonds_angstrom": {"In12–O220": 2.82, "In13–O90": 2.87, "In46–O57": 3.03, "In46–O64": 2.53}, "largest_move_of_a_host_atom_angstrom": {"within 5 Å": 0.85, "beyond": 0.54}, "included_correction_for_periodic_images_eV": 0.0, "near_atoms_angstrom": {"O79": [-1.53, 0.09, -1.12], "O70": [1.42, -1.19, 0.73], "O57": [-0.76, 1.09, 1.5], "In48": [-0.2, 1.76, -1.35], "H252": [-0.7, 2.0, 1.06], "Al251": [0.7, -2.0, -1.06], "O97": [1.63, 1.82, -0.23], "In1": [0.35, -0.36, 2.51], "In8": [-2.45, 0.18, 0.74], "O66": [1.7, -0.77, -1.97], "O85": [-0.6, -2.97, -0.19], "O64": [-0.73, 3.16, 0.14], "O225": [1.61, 1.49, 2.95], "In46": [1.49, 3.12, 1.36], "O69": [-0.08, -2.68, -2.73], "O86": [2.0, -3.28, -0.96], "O90": [1.08, -1.48, 4.2], "In52": [3.3, -2.29, -2.44], "In15": [-2.61, 3.94, 0.53], "O120": [0.37, 3.93, 2.9], "O226": [1.84, 4.59, -0.15], "In21": [3.63, 2.14, 3.5], "In38": [3.12, -1.06, 4.43], "O84": [-2.01, -3.93, 3.55], "O220": [3.13, 3.97, 2.56], "O87": [-3.09, 4.11, 2.58], "O60": [-1.75, -1.59, 5.48], "Hf146": [0.15, -0.53, 6.0], "In13": [-0.82, -3.4, 5.17], "O61": [-4.29, -4.15, 2.27], "In3": [1.88, 5.4, 3.45], "O130": [-5.36, 2.82, 3.13], "O111": [-5.17, 4.55, 0.51], "O185": [0.16, -5.18, 4.78], "O56": [0.52, -2.63, 6.58], "In12": [-5.2, 4.87, 2.54], "O174": [-2.22, -4.83, 6.12], "O107": [-5.22, 5.49, 4.56]}}], "hydrogen's_vibrations_in_r²SCAN": {"charge": "+1", "stretches_with_only_that_bond's_atoms_moving_per_cm": [{"bond": "O57–H252", "length_angstrom": 1.023, "with_H": {"harmonic": 2473}, "with_D": {"harmonic": 1800}}], "harmonic_modes_of_its_H_with_all_other_atoms_held_per_cm": [1005, 1203, 2399], "their_zero_point_energy_eV": {"H": 0.286, "D": 0.202}}, "higher_forms_with_the_passivant": {"charge +1": {"r²SCAN": [{"eV_higher": 0.08, "net_spin_moment_mu_B": 0, "new_bonds_angstrom": {"In2–O216": 2.29, "In48–O122": 2.44, "O64–H252": 1.01, "O66–Al251": 1.9, "O69–Al251": 2.06, "O70–Al251": 2.1, "O79–Al251": 1.97, "O85–Al251": 1.9, "O86–Al251": 2.04}, "broken_bonds_angstrom": {"In2–O79": 3.15}}, {"eV_higher": 0.13, "net_spin_moment_mu_B": 0, "new_bonds_angstrom": {"In13–O174": 2.25, "O57–H252": 0.97, "O66–Al251": 1.83, "O69–Al251": 1.96, "O70–Al251": 2.07, "O85–Al251": 1.85, "O86–Al251": 1.85}, "broken_bonds_angstrom": {"In13–O90": 2.7, "In33–O184": 2.81}}, {"eV_higher": 0.19, "net_spin_moment_mu_B": 0, "new_bonds_angstrom": {"In2–O216": 2.29, "In13–O174": 2.27, "In35–O101": 2.43, "O57–H252": 0.97, "O66–Al251": 1.88, "O69–Al251": 2.03, "O70–Al251": 2.13, "O79–Al251": 1.97, "O85–Al251": 1.9, "O86–Al251": 2.05}, "broken_bonds_angstrom": {"In2–O79": 3.22, "In13–O90": 2.67}}, {"eV_higher": 0.24, "net_spin_moment_mu_B": 0, "new_bonds_angstrom": {"In13–O174": 2.2, "In34–O64": 2.44, "O66–Al251": 1.85, "O69–Al251": 1.95, "O70–Al251": 2.04, "O85–Al251": 1.87, "O86–Al251": 1.84, "O217–H252": 0.97}, "broken_bonds_angstrom": {"In13–O90": 2.88, "In34–O86": 2.88, "In34–O217": 2.71}}, {"eV_higher": 0.29, "net_spin_moment_mu_B": 0, "new_bonds_angstrom": {"In2–O216": 2.35, "In13–O174": 2.29, "In34–O64": 2.48, "O66–Al251": 1.81, "O69–Al251": 2.01, "O70–Al251": 2.1, "O79–H252": 0.99, "O85–Al251": 1.79, "O86–Al251": 1.81, "Hf138–O215": 2.64}, "broken_bonds_angstrom": {"In7–O85": 2.55, "In13–O90": 2.65, "In33–O184": 2.79, "In34–O85": 3.28}}, {"eV_higher": 0.34, "net_spin_moment_mu_B": 0, "new_bonds_angstrom": {"In2–O216": 2.32, "In13–O174": 2.28, "O66–Al251": 1.82, "O69–Al251": 2.0, "O70–Al251": 2.03, "O79–H252": 0.97, "O85–Al251": 1.82, "O86–Al251": 1.81, "Hf138–O215": 2.66}, "broken_bonds_angstrom": {"In13–O90": 2.68}}, {"eV_higher": 0.77, "net_spin_moment_mu_B": 0, "new_bonds_angstrom": {"In13–O174": 2.26, "O66–Al251": 1.88, "O66–H252": 0.99, "O69–Al251": 1.95, "O70–Al251": 2.02, "O85–Al251": 1.81, "O86–Al251": 1.82, "Hf138–O215": 2.68}, "broken_bonds_angstrom": {"In13–O90": 2.72, "In33–O184": 2.9, "In34–O86": 2.83, "In52–O66": 2.61}}]}}, "charges_tried_and_not_held_with_the_passivant": {"r²SCAN": {"0": "an electron lay in the stack's own empty states, wholly or in part"}}, "run_times": ["r²SCAN relaxation in our DFT code, 51 runs (250 to 251 atoms): 114 to 1,061 s each on 16 vCPUs (AMD EPYC, Intel Xeon).", "search of the defect's forms with the learned potential PET-MAD, 6 runs (250 to 251 atoms): 155 to 703 s each on 16 vCPUs (AMD EPYC, Intel Xeon).", "r²SCAN single point with a search for lower states in our DFT code, 5 runs (250 to 251 atoms): 163 to 321 s each on 32 vCPUs (AMD EPYC).", "r²SCAN rough single points on the proposed forms in our DFT code, 19 runs (250 to 251 atoms): 154 to 366 s each on 16 vCPUs (AMD EPYC, Intel Xeon).", "relaxations with a learned potential, and not DFT, 9 runs (250 to 251 atoms): 7 to 20 s each on one shared H100.", "HSE06 relaxation in our DFT code, 4 runs (250 to 251 atoms): 23 to 82 s each on one H200.", "HSE06 single point with a search for lower states in our DFT code, 3 runs (250 to 251 atoms): 55 to 67 s each on one H200.", "HSE06 relaxation in our DFT code, 3 runs (250 to 251 atoms): 635 to 823 s each on 32 vCPUs (AMD EPYC, Intel Xeon).", "HSE06 relaxation in our DFT code, 3 runs (250 to 251 atoms): 26 to 40 s each on one H100.", "HSE06 single point with a search for lower states in our DFT code, 2 runs (250 to 251 atoms): 66 to 77 s each on one H100.", "HISS single point with a search for lower states in our DFT code, 2 runs (250 to 251 atoms): 79 to 81 s each on one H100.", "HISS single point with a search for lower states in our DFT code (250 atoms): 83 s on one H200.", "TASK single point with a search for lower states in our DFT code (250 atoms): 25 s on one H100.", "TASK single point with a search for lower states in our DFT code (250 atoms): 154 s on 32 vCPUs (AMD EPYC).", "r²SCAN relaxation in our DFT code (250 atoms): 19 s on one H100.", "r²SCAN displacements of hydrogen in our DFT code (251 atoms): 1,090 s on 16 vCPUs (Intel Xeon)."]}